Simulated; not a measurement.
{"formula": "Ti2IrPt", "space_group": "P4/mmm", "property": "magnetic ground state among collinear orders", "method": {"name": "r²SCAN", "program": "dft", "known_error": "On metals with no moment on V to Ni or in an f shell in our tests, it told rightly whether a magnet has a net moment or is an antiferromagnet in 4 of 7, gave moments to 7 of 18 that have no magnetic order, and made weak magnets' moments several times too large. Its competing phases and elements may have used any of our builds. Put on one zero, their energies agreed within 0.13 meV per atom in nine of ten, but about one magnetic run in fifty ended in another state."}, "notes": ["The moments are spins alone, and a site's is that within a sphere whose radius is about 0.4 of its atom's shortest bond.", "The values with spin–orbit coupling rest on a further run, with no atom moved and the spins started along c. All the others leave it out.", "r²SCAN can give a metal moments that are too large, or that the real one lacks, and can choose the wrong order."], "caution": "Some of these results are doubtful; see the notes after them.", "values": {"magnetic_order": "antiferromagnetic", "kind_of_order_is_decided_in_this_method": true, "net_moment_μB_per_formula_unit": 0.0, "site_moments_μB": {"Ti": [0.42, -0.42]}, "with_spin_orbit": {"sizes_of_spin_moments_μB": {"Ti": 0.42}}, "without_it_on_the_same_k_points": {"sizes_of_spin_moments_μB": {"Ti": 0.42}}, "list_of_orders": [{"order": "the ground state's order (spins opposed in none of the Ti–Ti pairs at 2.86 Å and all at 3.69 Å)", "energy_meV_per_magnetic_atom": -11.5}, {"order": "parallel spins", "energy_meV_per_magnetic_atom": 0}, {"order": "spins opposed in half of the Ti–Ti pairs at 2.86 Å and none at 3.69 Å (0.2 μB on Ti)", "energy_meV_per_magnetic_atom": 8.7}, {"order": "no moments", "energy_meV_per_magnetic_atom": 14.2}]}, "structure": {"cell": {"a": 4.049, "c": 3.688}, "sites": [["Ti", "2e", 0, 0.5, 0.5], ["Ir", "1a", 0, 0, 0], ["Pt", "1c", 0.5, 0.5, 0]], "relaxed_in": "r²SCAN", "starting_structure": "a calculated one from the Alexandria database"}, "ground_state": {"method": "r²SCAN", "program": "dft", "energy_above_hull_meV_per_atom": 34}, "notes_on_the_results": {"notes": ["By their coarse meshes of k-points, the list's energies can be several meV off.", "Spins are parallel out to 2.86 Å, and opposed in all of the Ti–Ti pairs at 3.69 Å and in none at 4.05 Å. The spins form alternating (001) layers, 3.7 Å apart.", "This is the lowest state found from seven collinear starts. The list's distances and energies, per Ti, are from rougher runs with fewer k-points, on the structure relaxed from parallel spins. With the full k-points, and relaxed only where that promised a gain, this state lies 11.1 meV per Ti below parallel spins. Relaxing this order promised next to no gain, so its structure is the one to which the parallel start relaxed."]}}